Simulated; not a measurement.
{"formula": "La3Mn4Sn4", "space_group": "Immm", "property": "surface energy and work function", "of": {"face": "(0 1 1)", "termination": "La, with Mn at 0.11 Å, Sn at 0.47 Å, Sn at 1.05 Å and Mn at 2.45 Å beneath it as cut"}, "method": {"name": "r²SCAN on a slab", "program": "dft", "known_error": "In our r²SCAN tests on four faces of Fe and Ni, work functions were 0.25 to 1.0 eV too low, and Fe's mean surface energy matched measurement; other magnets' are untested."}, "notes": ["The slab was started in the crystal's magnetic order, and no other was tried at the face.", "The surface stress is rough: in our test on one face of a metal, it went from 0.8 to 1.9 N/m with the mesh and the thickness.", "The moments are sizes, for each element's outermost atoms, however deep those lie. Each is within a sphere whose radius is about 0.4 of its atom's shortest bond, so a change in that bond at the face changes the value by that alone.", "The slab is bare and stoichiometric. A learned potential (PET-OMat) chose its cut and starting positions, from which r²SCAN relaxed it. A reconstruction may have been missed, and no other thickness was tried.", "The values leave out spin–orbit coupling.", "The remaining notes are on the crystal's structure and ground state.", "r²SCAN can give a metal moments that are too large, or that the real one lacks, and can choose the wrong order.", "r²SCAN's large moments on Mn made several metals' volumes over 5% too large in our tests."], "structure": {"cell": {"a": 4.711, "b": 7.553, "c": 15.347}, "sites": [["La", "2a", 0, 0, 0], ["La", "4j", 0.5, 0, 0.3733], ["Mn", "8l", 0, 0.3156, 0.3273], ["Sn", "4h", 0, 0.1954, 0.5], ["Sn", "4i", 0, 0, 0.2177]], "relaxed_in": "r²SCAN", "starting_structure": "a calculated one from the Open Quantum Materials Database", "slab": {"atoms": 22, "thickness_A": 13.6, "surface_cell": {"a": 4.71, "b": 8.87, "gamma": 74.6}}}, "values": {"surface_energy_J_per_m2": 0.9, "work_function_eV": 3.06, "tensile_surface_stress_averaged_over_directions_N_per_m": 0.4, "outer_atoms_move_out_from_slab_middle_A": {"La": -0.1}, "moment_within_spheres_of_topmost_atoms_μB": {"Mn": 4.15}, "their_moment_within_spheres_in_the_crystal_μB": {"Mn": 4.05}}, "ground_state": {"method": "r²SCAN", "program": "dft", "energy_above_hull_meV_per_atom": 0, "magnetic_order": "antiferromagnetic"}, "notes_on_the_results": {"notes": ["The cut breaks 9.9 La–Mn (3.42 Å), 9.9 La–Sn (3.39 Å), 5.0 Mn–Sn (2.92 Å), 2.5 La–La (3.89 Å) and 2.5 Sn–Sn (2.95 Å) bonds per nm², for the two new faces together."]}, "run_times": {"this_property": ["The learned potential PET-OMat, first guess at the structure, which DFT may not use (11 atoms): 9 s on 4 vCPUs (Intel Xeon).", "The learned potential PET-OMat, screening and relaxations of candidate slabs, 3 runs (at most 96 atoms): from 33 s (1 face) to 3.4 min (13 faces) on 16 vCPUs, summing to 5.0 min.", "r²SCAN relaxation in a fixed cell, 5 runs (spin-polarised, cell with vacuum): from 1.8 min (22 atoms, 64 k-points, 5 steps) to 5.9 min (55 atoms, 15 k-points, 5 steps) on 16 vCPUs, summing to 20 min.", "r²SCAN single point, 10 runs (spin-polarised): from 1.9 min (11 atoms, 840 k-points) to 8.4 min (55 atoms, 32 k-points, cell with vacuum) on 16 vCPUs, summing to 51 min.", "Together these used 20 vCPU-hours.", "These runs were for 5 cuts of its faces together."]}}